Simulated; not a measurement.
{"formula": "NaTiSbO5", "space_group": "C2/c", "property": "effective masses", "method": {"name": "r²SCAN without spin–orbit coupling or phonons, as the bare bands' conductivity masses, averaged over each edge's carriers at 300 K", "program": "The DFT code and BoltzTraP2 26.3.1", "known_error": "We have no test on bands as narrow as its holes', whose masses depend strongly on the functional, and whose real carriers often hop as small polarons, while in our tests the electrons' masses of 12 semiconductors were 8% off HSE06's."}, "notes": ["A carrier's mass is the harmonic mean over directions.", "The distance to the next band is the least at one k-point, among the states within 0.1 eV of the edge.", "Coordinates of k are in the reciprocal axes of the conventional cell.", "The remaining notes are on the crystal's structure and ground state.", "In a wide-gap oxide of Ti, V, Nb, Ta, Mo or W, the gap in r²SCAN is typically 0 to 15% below the measured edge of absorption, by our tests."], "structure": {"cell": {"a": 6.829, "b": 9.169, "c": 7.288, "beta": 113.37}, "sites": [["Na", "4e", 0, 0.3285, 0.25], ["Ti", "4e", 0, 0.6827, 0.25], ["Sb", "4a", 0, 0, 0], ["O", "4e", 0, 0.0772, 0.25], ["O", "8f", 0.1041, 0.1965, 0.6131], ["O", "8f", 0.1996, 0.4378, 0.9206]], "relaxed_in": "r²SCAN", "starting_structure": "a calculated one from the Alexandria database"}, "values": {"electron_mass_mₑ": 1.3, "electron_masses_by_direction_mₑ": {"at 8° from c": 0.91, "along b": 1.2, "at 8° from the normal to the bc plane": 2.5}, "electron_density_of_states_mass_mₑ": 1.4, "effective_density_of_conduction_states_at_300_K_per_cm3": 4e+19, "conduction_bottom_at": "zone-boundary point k = (0, 1, 0)", "distance_to_the_next_conduction_band_eV": 1.23, "hole_mass_mₑ": 5.4, "hole_masses_by_direction_mₑ": {"at 9° from c": 2.5, "at 9° from the normal to the bc plane": 12, "along b": 15}, "hole_density_of_states_mass_mₑ": 9.4, "effective_density_of_valence_states_at_300_K_per_cm3": 7.2e+20, "valence_top_at": "zone-boundary point k = (0.5, 0.5, 0)", "distance_to_the_next_valence_band_eV": 0.28}, "ground_state": {"method": "r²SCAN", "program": "dft", "energy_above_hull_meV_per_atom": 25, "magnetic_order": "none"}, "run_times": {"this_property": ["r²SCAN single point with band energies, 5 runs (16 atoms, 48 k-points): from 14 s (bands at 320 k-points) to 22 s (bands at 276 k-points) on 16 vCPUs (Intel Xeon), summing to 92 s.", "BoltzTraP2, band interpolation and Boltzmann transport (16 atoms, 4 bands, 588 irreducible k-points): 10 s on 4 vCPUs (AMD EPYC).", "Together these used 25 vCPU-minutes."]}}